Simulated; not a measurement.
{"material": "amorphous B₃₉Al₃₄Si₂₇ oxide", "family": "silicate glasses and oxynitrides", "design": {"base": "Al", "second": "B", "second_percent": 39, "third": "Si", "third_percent": 27, "fourth": null, "fourth_percent": 0, "nitrogen": 0}, "nominal_atomic_percent": {"Al": 12.9, "B": 14.8, "O": 62.05, "Si": 10.25}, "method": "One cell of this glass, which learned potentials quenched from the melt and DFT then relaxed. One cell's values scatter about the glass's. Springs kept the hot anions from pairing. So fast a quench leaves more disorder than a real glass has, and the composition may really crystallise or unmix. VASP then calculated the cells in r²SCAN+rVV10 at one k-point, without spin. A cell counts as relaxed if no force is over 0.15 eV/Å. A learned potential proposes how the ions follow a strain or a field, and directions in which it slides are pinned. That can leave one cell's modulus a fifth too high. The moduli are Voigt's averages, an upper bound. Neighbours are counted within 1.32 times the cation's usual distance to its three nearest anions, and their means are over the cations. The mean bond length averages each kind of bond's median. The formation energy is from the elements' crystals and molecules, whose runs had their own cutoff and k-meshes, with no correction. The electrons' responses are plain r²SCAN's. The spectrum is of independent electrons on a finer mesh, with the empty bands raised by HSE06's shift. Tauc's line is fitted where α is 30,000 to 200,000 per cm, and no gap is given where it ends well below the cells' lowest transitions. The index is at 633 nm, from ε∞ in a finite field, with that spectrum's dispersion.", "check_against_measurements": {"summary": "Against measurements on dense films and bulk glasses of oxides and oxynitrides, this method's mean error, and its root-mean-square error in a change, were: density 1% low and 5% (45 cases); Young's modulus 18% low and 21% (29 cases); index 1% high and 3% (34 cases); dielectric constant κ 3% low and 37% (76 cases); Tauc gap 13% low and 23% (31 cases, and 1 with no value). Over amorphous materials of all sorts, they were 1% high and 2% for 50 bond lengths, and 1% high and 13% for 53 coordination numbers. No formation energy or thermal conductivity was compared.", "properties": {"density": {"bar": "met", "least_change_taken_as_resolved": "12%"}, "Young's modulus": {"bar": "missed, with an error in a change of 21% (23% among films), against a bar of 11% and 64% for predicting no change", "least_change_taken_as_resolved": "26%"}, "refractive index": {"bar": "missed, with an error in a change of 4.1% among films, against a bar of 3.5% and 19% for predicting no change", "least_change_taken_as_resolved": "7%"}, "dielectric constant κ": {"bar": "missed, with an error in a change of 37% (45% among films), against a bar of 15% and 90% for predicting no change", "least_change_taken_as_resolved": "57%"}, "Tauc gap": {"bar": "missed, with an error in a change of 23%, against a bar of 9% and 39% for predicting no change", "least_change_taken_as_resolved": "26%"}, "mean bond length": {"bar": "missed, with an error in a change of 2.7% among films, against a bar of 2% and 22% for predicting no change", "least_change_taken_as_resolved": "4%"}, "mean coordination number": {"bar": "missed, with an error in a change of 13% (15% among films), against a bar of 10% and 69% for predicting no change", "least_change_taken_as_resolved": "17%"}}}, "atoms_in_the_cell": {"Al": 13, "B": 15, "O": 62, "Si": 10}, "density_g_per_cm3": 2.204, "youngs_modulus_gpa": 63.861, "mean_coordination": 3.658, "mean_bond_length_angstrom": 1.587, "formation_energy_ev_per_atom": -2.853, "static_dielectric_constant": 4.382, "refractive_index": 1.498, "tauc_gap_ev": 6.954, "bulk_modulus_gpa": 50.31, "shear_modulus_gpa": 24.782, "electronic_dielectric_constant": 2.219, "hse06_gap_between_levels_at_gamma_ev": 5.965, "failures": [], "structure_from_the_learned_potential": {"cubic_cell_side_angstrom": 11.023, "positions_angstrom": {"Al": [[0.764, 1.477, 1.927], [6.23, 7.067, 0.484], [8.946, 0.595, 10.065], [8.315, 6.145, 5.591], [10.846, 3.951, 2.655], [2.546, 7.701, 6.239], [2.201, 5.675, 3.532], [6.85, 6.302, 3.41], [8.721, 8.744, 10.456], [8.574, 2.019, 1.638], [7.721, 9.039, 5.042], [2.383, 4.974, 10.47], [0.146, 4.486, 8.001]], "B": [[7.032, 0.049, 2.992], [2.676, 5.592, 8.292], [1.428, 0.069, 4.509], [2.78, 10.704, 6.551], [6.876, 2.191, 6.026], [1.829, 7.073, 1.108], [5.603, 8.096, 6.792], [4.963, 1.406, 10.059], [2.96, 0.432, 8.938], [10.415, 9.973, 8.565], [0.841, 0.22, 10.188], [10.947, 4.156, 5.106], [4.965, 5.561, 9.383], [10.796, 6.702, 6.591], [4.374, 6.9, 4.751]], "O": [[7.841, 3.346, 2.486], [0.864, 0.74, 0.379], [9.285, 7.405, 0.391], [9.83, 3.658, 4.32], [8.091, 0.574, 2.36], [5.364, 4.908, 8.276], [7.65, 2.251, 4.904], [5.76, 0.597, 2.815], [3.647, 1.949, 2.085], [8.66, 4.87, 10.926], [7.756, 7.368, 4.446], [5.091, 7.985, 1.39], [6.572, 0.983, 6.573], [0.581, 10.027, 4.764], [2.967, 6.803, 4.679], [9.311, 9.107, 5.708], [8.489, 10.329, 0.024], [1.597, 6.792, 2.398], [3.872, 10.412, 1.418], [3.308, 0.38, 7.633], [3.364, 4.529, 2.95], [4.454, 9.172, 10.214], [7.706, 3.748, 8.829], [0.612, 7.831, 6.218], [9.955, 5.341, 2.094], [0.824, 4.644, 4.133], [2.785, 9.357, 6.552], [10.609, 0.055, 9.53], [5.777, 1.729, 9.015], [10.303, 3.618, 9.213], [5.652, 5.829, 10.474], [10.853, 6.187, 7.811], [1.387, 3.205, 1.93], [3.568, 5.865, 9.37], [1.847, 10.798, 9.396], [1.3, 0.735, 3.359], [6.936, 8.202, 10.243], [8.277, 0.875, 8.511], [9.652, 8.964, 8.961], [2.352, 0.422, 5.475], [1.811, 4.59, 8.763], [5.2, 6.451, 3.838], [10.238, 2.326, 2.09], [7.557, 5.728, 7.067], [10.027, 6.208, 5.589], [4.616, 7.518, 5.964], [1.436, 6.182, 0.141], [6.442, 3.361, 6.574], [6.266, 10.268, 8.643], [7.143, 10.022, 3.813], [0.011, 10.149, 7.377], [0.147, 3.853, 6.371], [3.632, 1.172, 9.871], [7.37, 6.323, 1.699], [6.619, 8.794, 6.363], [2.556, 6.259, 7.198], [2.504, 8.233, 0.732], [5.312, 7.9, 8.125], [8.72, 2.223, 10.842], [5.474, 1.271, 0.296], [3.32, 3.88, 0.334], [7.574, 4.954, 4.411]], "Si": [[8.873, 3.642, 9.92], [6.729, 0.717, 8.171], [6.812, 4.458, 7.698], [4.685, 0.781, 1.66], [3.952, 8.939, 0.746], [3.036, 3.421, 1.852], [8.965, 5.984, 1.03], [10.839, 9.333, 5.98], [5.753, 8.923, 9.301], [8.183, 3.491, 4.024]]}}, "structure_relaxed_by_dft": {"cubic_cell_side_angstrom": 11.04, "positions_angstrom": {"Al": [[0.758, 1.487, 1.922], [6.244, 7.072, 0.486], [8.94, 0.578, 10.081], [8.333, 6.185, 5.594], [10.863, 3.957, 2.658], [2.559, 7.702, 6.247], [2.194, 5.68, 3.546], [6.866, 6.308, 3.417], [8.709, 8.733, 10.451], [8.585, 2.045, 1.627], [7.741, 9.06, 5.06], [2.384, 4.987, 10.493], [0.145, 4.489, 8.02]], "B": [[7.049, 0.076, 3.008], [2.678, 5.605, 8.312], [1.421, 0.077, 4.513], [2.806, 10.707, 6.545], [6.884, 2.2, 6.038], [1.838, 7.097, 1.123], [5.611, 8.101, 6.8], [4.984, 1.409, 10.08], [2.981, 0.431, 8.938], [10.42, 9.975, 8.585], [0.843, 0.237, 10.195], [10.965, 4.155, 5.115], [4.983, 5.57, 9.405], [10.817, 6.713, 6.599], [4.387, 6.89, 4.758]], "O": [[7.853, 3.364, 2.486], [0.887, 0.771, 0.365], [9.279, 7.399, 0.369], [9.849, 3.655, 4.32], [8.082, 0.599, 2.323], [5.396, 4.942, 8.289], [7.655, 2.27, 4.907], [5.762, 0.604, 2.84], [3.652, 1.955, 2.098], [8.661, 4.852, 10.963], [7.759, 7.396, 4.438], [5.104, 7.995, 1.387], [6.58, 0.988, 6.584], [0.562, 10.063, 4.787], [2.975, 6.796, 4.691], [9.327, 9.089, 5.744], [8.459, 10.318, 11.038], [1.596, 6.8, 2.412], [3.896, 10.435, 1.421], [3.345, 0.355, 7.635], [3.352, 4.535, 2.957], [4.451, 9.183, 10.231], [7.727, 3.759, 8.84], [0.626, 7.844, 6.232], [9.981, 5.351, 2.092], [0.819, 4.654, 4.143], [2.807, 9.361, 6.536], [10.611, 0.033, 9.568], [5.808, 1.729, 9.041], [10.324, 3.623, 9.241], [5.659, 5.829, 10.51], [10.87, 6.191, 7.818], [1.381, 3.211, 1.937], [3.58, 5.855, 9.392], [1.837, 10.85, 9.376], [1.285, 0.739, 3.357], [6.93, 8.203, 10.251], [8.291, 0.858, 8.519], [9.65, 8.96, 8.965], [2.361, 0.419, 5.474], [1.796, 4.613, 8.792], [5.215, 6.43, 3.847], [10.25, 2.339, 2.079], [7.587, 5.748, 7.072], [10.045, 6.232, 5.59], [4.63, 7.515, 5.97], [1.457, 6.214, 0.14], [6.468, 3.371, 6.598], [6.258, 10.283, 8.652], [7.196, 10.098, 3.866], [0.007, 10.158, 7.4], [0.138, 3.864, 6.387], [3.655, 1.158, 9.882], [7.385, 6.325, 1.707], [6.632, 8.798, 6.37], [2.569, 6.276, 7.22], [2.51, 8.269, 0.768], [5.316, 7.911, 8.136], [8.73, 2.214, 10.85], [5.483, 1.284, 0.308], [3.31, 3.881, 0.336], [7.618, 4.98, 4.416]], "Si": [[8.885, 3.64, 9.939], [6.737, 0.709, 8.18], [6.837, 4.478, 7.709], [4.696, 0.79, 1.674], [3.964, 8.961, 0.752], [3.032, 3.424, 1.858], [8.973, 5.983, 1.034], [10.859, 9.339, 5.998], [5.749, 8.936, 9.315], [8.199, 3.505, 4.029]]}}, "run_times": ["melt and quench on the learned potential PET-MAD-S 1.6 (with VASP's single points, to correct its pressure), 6 runs (100 to 103 atoms): 5,797 to 6,289 s each on 4 vCPUs (AMD EPYC).", "r²SCAN+rVV10 relaxation in VASP, 6 runs (100 to 103 atoms): 190 to 1,234 s each on 16 vCPUs (AMD EPYC, Intel Xeon).", "r²SCAN response to a field in VASP, 4 runs (100 to 103 atoms): 578 to 1,537 s each on 16 vCPUs (AMD EPYC, Intel Xeon).", "r²SCAN response to a field in VASP (again, by damped steps, as the Born charges had missed their sum rule) (100 atoms): 1,757 s on 16 vCPUs (AMD EPYC).", "r²SCAN+rVV10 force constants in VASP, 4 runs (100 to 103 atoms): 413 to 682 s each on 16 vCPUs (AMD EPYC).", "r²SCAN+rVV10 elastic constants in VASP, 6 runs (100 to 103 atoms): 541 to 1,231 s each on 16 vCPUs (AMD EPYC, Intel Xeon).", "HSE06 levels in VASP, 4 runs (100 to 103 atoms): 74 to 182 s each on 16 vCPUs (AMD EPYC, Intel Xeon).", "r²SCAN optical spectrum in VASP, 4 runs (100 to 103 atoms): 329 to 515 s each on 16 vCPUs (AMD EPYC, Intel Xeon)."]}